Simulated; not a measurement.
{"property": "migration barrier, by several methods", "host": "WSe2", "host_structure": "bulk 2H", "defect": "interstitial Ni", "charge": 0, "unpaired_electrons": 0, "definition": "The highest point of the lowest path that was found on which the guest can travel without end in at least one direction, counted from the defect's lowest form (a form is a relaxed local minimum), at a fixed charge and spin. As for diffusion in equilibrium, the path needn't pass through that form, though a guest that starts there has to get out of it first. The guest may take a host atom's site while that atom stays beside it (within 3.3 Å for the lowest form, unless the path has a lower one, and about 4.7 Å on the way, or 0.3 Å more in the larger cell). It leaves out the energy to form the defect, and any trapping at others. That path is r²SCAN's, for travel within the (0 0 1) plane. A rough first look in r²SCAN tried the charges +2, +1 and 0. This one was taken as the lowest of those over part of the gap. It needn't be the stable one at a given Fermi level.", "in_every_method": "The structures are r²SCAN's, in fixed supercells on the host's measured lattice (Schutte et al., 1987, doi:10.1016/0022-4596(87)90057-0), and the other methods' values are at those. A method shares the doubts of those that it builds on. There is no zero-point, thermal or spin–orbit term, and the two functionals have no added dispersion term. The values are for supercells with no spin polarisation, and a state with opposite moments on two parts of the defect can be lower.", "check_against_measurements": "Only the two functionals were set against measurements of anything like this defect. The search can miss a lower form or path, which no later method would mend, and a measured barrier can include trapping or be along a harder direction.", "methods": [{"method": "r²SCAN", "program": "dft", "how": "Plane-wave PAW DFT, on the host's measured lattice (Schutte et al., 1987, doi:10.1016/0022-4596(87)90057-0), with the supercell fixed and all atoms free, but for one far atom in each layer, whose two coordinates along the layer were fixed to keep the layers in register. Forms were relaxed from many starts and joined by climbing-image elastic bands, in r²SCAN at 420 eV, in 72 sites with one mean-value k-point. The search then went on from its low forms and hops in 192 sites with one mean-value k-point. In all it took 80 relaxations and 38 bands in r²SCAN. r²SCAN's barrier is from single points on the deciding structures, at 520 eV with 2×2×2 k-points. Those runs were made earlier, and aren't among the times below.", "known_error": "It missed 10 loosely measured barriers of interstitials, most in nitrides, by 0.43 eV on average (at worst 1.15 too low).", "barrier_eV": 1.21}, {"method": "HSE06", "program": "dft", "how": "r²SCAN's value, plus the change from r²SCAN to HSE06 in self-consistent single points, in 72 sites at 520 eV with one mean-value k-point.", "known_error": "With its own structures it did about as well as r²SCAN on those.", "barrier_eV": 1.16}, {"method": "RPA+ on r²SCAN's orbitals", "program": "dft", "how": "r²SCAN's value, plus the change from r²SCAN to exact exchange with random-phase correlation and a local short-range correction, evaluated once on r²SCAN's orbitals. That is for the whole cell of 72 sites at 500 eV, without the cores' correlation, at the one k-point (½, ½, 0).", "known_error": "It wasn't checked on this sort of defect, and was no nearer than r²SCAN to other guests' measured barriers. Another k-point moved its change by up to 0.24 eV in a test with a small gap, and by 0.03 or less in four others.", "barrier_eV": 1.11, "each_run_with_its_scf": ["70.5 minutes on 32 vCPUs, with 40 GiB", "68.3 minutes on 32 vCPUs, with 40 GiB"]}, {"method": "RPA+ on HSE06's orbitals", "program": "dft", "how": "HSE06's value, plus the change from HSE06 to exact exchange with random-phase correlation and a local short-range correction, evaluated once on HSE06's orbitals. That is for the whole cell of 72 sites at 500 eV, without the cores' correlation, at the one k-point (½, ½, 0).", "known_error": "It wasn't checked on this sort of defect, and was no nearer than r²SCAN to other guests' measured barriers. Other k-points moved its change by up to 0.05 eV in five hops in Si and Ge.", "barrier_eV": 1.13, "each_run_with_its_scf": ["43.4 minutes on 60 vCPUs, with 51 GiB", "53.6 minutes on 60 vCPUs, with 51 GiB"]}, {"method": "CCSD(T) embedded in RPA+", "program": "dft", "how": "The value in RPA+ on HSE06's orbitals, plus the change when coupled cluster with singles, doubles and perturbative triples replaces it for 90 electrons on and around 1 Ni and 4 Se, in the same cell and at the same k-point. It keeps about 8 to 11 virtual natural orbitals for each occupied one, with an MP2 correction for more. The rest of the crystal stays in RPA+.", "known_error": "It wasn't checked on this sort of defect, and was no nearer than r²SCAN to other guests' measured barriers. A larger region or more virtual orbitals moved it by up to 0.03 eV in five simple closed-shell hops.", "doubts": ["Some of these results are doubtful; see the notes after them."], "barrier_eV": 1.4, "each_run_with_its_scf_and_rpa": ["218.9 minutes on 60 vCPUs, with 71 GiB", "264.1 minutes on 60 vCPUs, with 68 GiB"], "notes_on_the_results": {"doubts": ["It changes RPA+ by unusually much, and no larger region or basis confirmed that."]}}], "warnings_in_those_runs": {"correlation_precision": "With these settings, the correlated method runs partly below double precision."}, "structures": {"about": "r²SCAN's places in the smaller cell, in Å, of the atoms near the change, at the minimum and then at the saddle, where like atoms are paired by nearness. The saddle needn't lie beside the minimum, so the arrows needn't show a single hop, and an atom's periodic image may be nearer to the guest than the place that is shown. A star marks CCSD(T)'s region.", "unit_cell_ang": [[3.282, 0.0, 0.0], [-1.641, 2.842, 0.0], [0.0, 0.0, 12.96]], "supercell_ang": [[0.0, 11.369, 0.0], [-9.846, 5.685, 0.0], [0.0, 0.0, 12.96]], "atoms": ["Ni* 0.00 0.00 0.00 → 0.01 1.20 -0.40", "Se* 0.00 0.00 -2.21 → 0.00 -0.01 -2.25", "Se* 1.75 1.00 0.98 → 1.72 0.99 1.02", "Se* -1.74 1.01 0.97 → -1.70 0.99 1.02", "Se* 0.01 -2.01 0.98 → 0.01 -1.89 1.00", "W 0.01 0.00 2.63 → 0.01 0.02 2.66", "Se 1.64 2.84 -2.16 → 1.62 2.82 -2.18", "Se -1.64 2.84 -2.16 → -1.62 2.82 -2.18", "Se 0.01 3.80 1.01 → 0.01 3.78 1.02"]}, "run_times": ["r²SCAN single point, in the DFT code, 2 runs (73 atoms): 16 to 17 s each on 16 vCPUs (AMD EPYC).", "HSE06 single point, in the DFT code, 2 runs (73 atoms): 108 to 141 s each on 16 vCPUs (AMD EPYC).", "RPA+ single point on r²SCAN's orbitals, in the DFT code, 2 runs (73 atoms): 4,100 to 4,228 s each on 32 vCPUs (AMD EPYC).", "RPA+ single point on HSE06's orbitals, in the DFT code, 2 runs (73 atoms): 2,605 to 3,216 s each on 60 vCPUs (AMD EPYC).", "CCSD(T) within RPA+ single point on HSE06's orbitals, in the DFT code, 2 runs (73 atoms): 13,136 to 15,848 s each on 60 vCPUs (Intel Xeon)."]}